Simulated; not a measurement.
{"formula": "LaCePt2Sb2", "space_group": "P3m1", "property": "magnetic ground state among collinear orders", "method": {"name": "r²SCAN+rVV10", "program": "dft", "known_error": "On compounds of Ce, Yb and the actinides in our tests, it told rightly whether a magnet has a net moment or is an antiferromagnet in 29 of 41, and gave moments to 30 of 43 that have no magnetic order. Its competing phases and elements may have used any of our builds. Put on one zero, their energies agreed within 0.13 meV per atom in nine of ten, but about one magnetic run in fifty ended in another state."}, "notes": ["The moments are spins alone, and a site's is that within a sphere whose radius is about 0.4 of its atom's shortest bond.", "The values with spin–orbit coupling rest on a further run, with no atom moved and the spins started along c. All the others leave it out. A small change in Ce's spin doesn't show that the coupling matters little.", "The polarisation is averaged over about 0.1 eV.", "r²SCAN leaves the 4f electron of trivalent Ce at the Fermi level, which can make an insulator a metal. A partly filled 4f shell has several states in r²SCAN, and a calculation can end in one that is up to 0.1 eV per atom above the lowest.", "r²SCAN+rVV10 can give a metal moments that are too large, or that the real one lacks, and can choose the wrong order.", "The moment on Ce is the spin alone, without the orbital moment, which opposes the spin and is usually larger."], "caution": "Some of these results are doubtful; see the notes after them.", "structure": {"cell": {"a": 4.56, "c": 8.242}, "sites": [["La", "1a", 0, 0, 0], ["Ce", "1a", 0, 0, 0.5008], ["Pt", "1b", "1/3", "2/3", 0.2246], ["Pt", "1c", "2/3", "1/3", 0.7131], ["Sb", "1b", "1/3", "2/3", 0.7572], ["Sb", "1c", "2/3", "1/3", 0.2632]], "relaxed_in": "r²SCAN+rVV10", "starting_structure": "a calculated one from the Open Quantum Materials Database"}, "values": {"magnetic_order": "ferromagnetic", "kind_of_order_is_decided_in_this_method": false, "net_moment_μB_per_formula_unit": 1.05, "magnetisation_T": 0.082, "site_moments_μB": {"Ce": 0.99}, "spin_polarisation_at_fermi_level_percent": 29, "with_spin_orbit": {"sizes_of_spin_moments_μB": {"Ce": 0.97}, "net_spin_moment_μB_per_formula_unit": 1.03}, "without_it_on_the_same_k_points": {"sizes_of_spin_moments_μB": {"Ce": 0.99}, "net_spin_moment_μB_per_formula_unit": 1.04}, "list_of_orders": [{"order": "spins opposed in 2/3 of the Ce–Ce pairs at 4.56 Å and all at 8.24 Å", "energy_meV_per_magnetic_atom": -0.2}, {"order": "parallel spins", "energy_meV_per_magnetic_atom": 0}, {"order": "spins opposed in 2/3 of the Ce–Ce pairs at 4.56 Å and none at 8.24 Å", "energy_meV_per_magnetic_atom": 0.1}, {"order": "spins opposed in none of the Ce–Ce pairs at 4.56 Å and all at 8.24 Å", "energy_meV_per_magnetic_atom": 0.4}]}, "ground_state": {"method": "r²SCAN+rVV10", "program": "dft", "energy_above_hull_meV_per_atom": 6}, "notes_on_the_results": {"notes": ["By their coarse meshes of k-points, the list's energies can be several meV off.", "The magnetic order is undecided, since the lowest states are too close to rank with confidence. One of them has opposed spins and no net moment, and the values are for another.", "This is the lowest state found from five collinear starts. The list's distances and energies, per Ce, are from rougher runs with fewer k-points, on the structure relaxed from parallel spins. With the full k-points, and relaxed only where that promised a gain, the best other state lies 0.7 meV per Ce higher. The list leaves out the state without moments, which lies at +398."]}}